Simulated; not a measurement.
{"formula": "RbTl2VBr8", "space_group": "P2/m", "property": "effective masses", "method": {"name": "r²SCAN+rVV10 without spin–orbit coupling or phonons, as the bare bands' conductivity masses, averaged over each edge's carriers at 300 K", "program": "The DFT code and BoltzTraP2 26.3.1", "known_error": "Our tests don't cover masses that fail their checks, or that are from a gap under 0.1 eV."}, "notes": ["Carrier masses, by BoltzTraP2 on the DFT code's bands in r²SCAN+rVV10 without spin–orbit coupling, whose gap is 0.08 eV. They are averaged over the carriers in all of a band edge's valleys at 300 K, with one relaxation time. The figures in these notes are only a guide, and aren't given as values.", "The remaining notes are on the crystal's structure and ground state.", "Without a U, the gap in r²SCAN+rVV10 of a compound with moments on an open d shell can be several times too narrow.", "r²SCAN+rVV10 can choose the wrong magnetic order, or give one to a crystal that really has none."], "caution": "Some of these results are doubtful; see the notes after them.", "structure": {"cell": {"a": 6.319, "b": 9.258, "c": 7.14, "beta": 112.88}, "sites": [["Rb", "1a", 0, 0, 0], ["Tl", "2k", 0, 0.2504, 0.5], ["V", "1b", 0, 0.5, 0], ["Br", "2m", 0.3045, 0, 0.6919], ["Br", "2n", 0.2377, 0.5, 0.7884], ["Br", "4o", 0.2561, 0.3107, 0.2252]], "relaxed_in": "r²SCAN+rVV10", "starting_structure": "a calculated one from the Alexandria database"}, "values": {"electron_mass_mₑ": null, "hole_mass_mₑ": null}, "ground_state": {"method": "r²SCAN+rVV10", "program": "dft", "energy_above_hull_meV_per_atom": 79, "magnetic_order": "antiferromagnetic", "kind_of_order_is_decided_in_this_method": false}, "notes_on_the_results": {"notes": ["Electrons: 1.22 mₑ along b, 1.62 at 3° from the normal to the ab plane and 1.87 at 3° from a, with a harmonic mean of 1.52. Their density-of-states mass, with all bands and valleys, is 1.87 mₑ. At the edge's own wavevector, the next band of its spin lies 0.15 eV higher. Among the states within 0.1 eV of the edge, that vertical distance falls to zero.", "Holes: 0.58 mₑ at 2° from c, 1.23 along b and 3.84 at 2° from the normal to the bc plane, with a harmonic mean of 1.08. Their density-of-states mass, with all bands and valleys, is 2.28 mₑ. At the edge's own wavevector, the next band of its spin lies 0.49 eV lower. Among the states within 0.1 eV of the edge, that vertical distance falls to about 0.37 eV.", "The magnetic cell is twice as large as the crystal's primitive cell. That folds the bands, so the next band can be the same one, brought from another wavevector.", "With a gap under 0.1 eV the masses are unsure, since a slight error in the levels could close it, or change a light mass greatly.", "The remaining notes are on the crystal's structure and ground state.", "The crystal's strongest bonds, judged by their lengths, formed layers before its relaxation, and now form a three-dimensional network."]}, "run_times": {"this_property": ["r²SCAN+rVV10 single point with band energies, 6 runs (24 atoms, 144 k-points, spin-polarised): from 91 s (bands at 89 k-points) to 4.8 min (bands at 320 k-points) on 16 vCPUs, summing to 22 min.", "BoltzTraP2, band interpolation and Boltzmann transport (24 atoms, 10 bands, 572 irreducible k-points): 16 s on 4 vCPUs (Intel Xeon).", "Together these used 5.8 vCPU-hours."]}}